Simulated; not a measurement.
{"formula": "YRh2PdB", "space_group": "P4/mmm", "property": "plasma frequency and Fermi velocity", "method": {"name": "r²SCAN", "program": "The DFT code and BoltzTraP2 26.3.1", "known_error": "In our tests on 28 metals, its plasma frequencies missed the measured ones by 13% in the median and were mostly too high, most of all in the magnets Fe and FeSn, at 1.7 and 2.6 times the measured."}, "notes": ["BoltzTraP2 interpolated the bands from 624 irreducible k-points. The sums over the Fermi surface are at 300 K, without spin–orbit coupling. The plasma frequency is Drude's, unscreened. All electrons are taken to have one mean free path λ, which isn't calculated. Correlations that make electrons heavier are left out."], "structure": {"cell": {"a": 4.192, "c": 4.218}, "sites": [["Y", "1a", 0, 0, 0], ["Rh", "2e", 0, 0.5, 0.5], ["Pd", "1c", 0.5, 0.5, 0], ["B", "1d", 0.5, 0.5, 0.5]], "relaxed_in": "r²SCAN", "starting_structure": "a calculated one from the Open Quantum Materials Database"}, "values": {"plasma_frequency_eV": 1.9, "rms_fermi_velocity_1e5_m_per_s": 6.48, "resistivity_times_mean_free_path_1e-16_ohm_m2": 93.1, "lowest_plasma_frequency_eV": 1.57, "highest_plasma_frequency_eV": 2.05, "resistivity_times_mean_free_path_along_best_axis_1e-16_ohm_m2": 81.0, "resistivity_times_mean_free_path_along_worst_axis_1e-16_ohm_m2": 132}, "ground_state": {"method": "r²SCAN", "program": "dft", "energy_above_hull_meV_per_atom": 0, "magnetic_order": "none"}, "notes_on_the_results": {"notes": ["The plasma frequency is 2.05 eV in the ab plane and 1.57 along c, with a root mean square of 1.90. On their own k-mesh, these sums have 0.049 states per eV and atom at the Fermi level.", "The resistivity times λ is 81.0 × 10⁻¹⁶ Ω m² in the ab plane and 132 along c, with a harmonic mean of 93.1."]}, "run_times": {"this_property": ["r²SCAN single point with band energies, 4 runs (5 atoms, 588 k-points): from 11 s (bands at 105 k-points) to 19 s (bands at 320 k-points) on 4 vCPUs (AMD EPYC), summing to 57 s.", "r²SCAN single point with band energies (5 atoms, 588 k-points, bands at 624 k-points): 8 s on 16 vCPUs (AMD EPYC).", "BoltzTraP2, band interpolation and Boltzmann transport, 3 runs (5 atoms, 3 bands): from 4 s (105 irreducible k-points) to 6 s (624 irreducible k-points) on 4 vCPUs (Intel Xeon), summing to 14 s.", "Together these used 6.9 vCPU-minutes."]}}